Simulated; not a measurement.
{"formula": "InVO4", "space_group": "Cmcm", "property": "barrier to an ion's migration", "of": {"ion": "In", "charge": 3, "mechanism": "vacancy", "path": "the easiest"}, "method": {"name": "HSE06 in a supercell, on paths from nudged elastic bands in the learned potential PET-MAD", "program": "The DFT code, with UPET 0.3.1 and ASE 3.30 for the paths", "known_error": "In our tests on 21 barriers of charged defects in insulators, nearly all of them vacancies, HSE06 missed the measured one by 0.16 eV on average and was too low in 17, where r²SCAN missed by 0.13 eV; none of those had a charge of over 2, for which supercells err more."}, "notes": ["The barrier is the least energy, above the lowest form of one isolated vacancy, at which the hops that were found join into an endless path. The energy to make the vacancy, its binding to other defects, and zero-point motion are left out.", "The potential's own values come from structures that the learned potential PET-MAD relaxed and DFT didn't. The potential was trained on r²SCAN, and has no notion of charge.", "HSE06 samples the supercell's whole zone with one special k-point.", "The limiting hop is that of DFT's path, and needn't be the one that sets the potential's own barrier.", "Within one search, any second potential only recalculates the energies, with no atom moved, and its figures aren't given here.", "Fixed settings of the search for hops, unless a run says otherwise: BFGS relaxes the defect's forms to 0.015 eV/Å or for 150 steps, whichever comes first. A band starts with 5 to 9 images between its ends, and has springs of 1 eV/Å² and the improved tangent. FIRE moves it to 0.3 eV/Å or for 25 steps, and then, with its top image climbing and looser limits for the others, to 0.04 eV/Å or for 80 steps. A band that passes a resting place is split there. A top image that hasn't settled is then moved on its own, by BFGS. A hop is given up if its ends relax to other places, if over 0.12 eV/Å is left on its top image, or if an atom jumps over 2.2 Å between images. In a larger cell BFGS relaxes each form and saddle to 0.01 eV/Å or for 110 steps, with a saddle kept from moving along its band. Any band still running 120 minutes into the search is stopped, and so is any relaxation at 180 minutes.", "Fixed settings of DFT's correction of a hop: it takes up to 10 quasi-Newton steps, which start from the potential's force constants and move no atom over 0.2 Å. They end once the next is predicted to change the energy by under 0.02 eV, or 0.06 after the last that is allowed, and that change is added. A saddle whose first forces reach 0.15 eV/Å (rms) is also tested by a step off it, if any step is left. HSE06 takes its own such steps after the semilocal functional's, from that one's geometry and force constants wherever it has settled the cell.", "The remaining notes are on the crystal's structure and ground state.", "In our tests on thirteen oxides of pentavalent V, the gap in r²SCAN was from 13% narrower than the measured one to 30% wider, and more often wider."], "caution": "Some of these results are doubtful; see the notes after them.", "structure": {"cell": {"a": 5.745, "b": 8.523, "c": 6.645}, "sites": [["In", "4a", 0, 0, 0], ["V", "4c", 0, 0.3599, 0.25], ["O", "8f", 0, 0.248, 0.0458], ["O", "8g", 0.2431, 0.9752, 0.25]], "relaxed_in": "r²SCAN", "starting_structure": "a measured one from the Crystallography Open Database"}, "values": {"barrier_eV": 1.9, "path_crosses_the_crystal": "along c", "hops_calculated_in_DFT": [{"between": "two In sites", "length_Å": 3.32, "direction": "along c", "saddle_above_the_lowest_form_eV": 1.9}, {"between": "two In sites", "length_Å": 5.14, "direction": "along ⟨110⟩", "saddle_above_the_lowest_form_eV": 3.31}], "energy_above_the_lowest_form_eV": {"the form that turned up along a path": 0.0, "the plain vacancy": 0.0}, "neighbours_of_the_moving_ion": {"at_the_limiting_saddle": "4 O at 1.96 to 2.15 Å", "nearest_other_atom_there": "O at 2.99 Å", "nearest_O_there_had_they_not_moved": "1.50 to 2.40 Å", "nearest_O_when_it_is_on_its_lattice_site": "6 at 2.14 to 2.18 Å"}, "by_the_learned_potential_alone": {"barrier_without_size_correction_eV": null, "energies_along_the_limiting_hop_without_size_correction_eV": [1.21, 1.44, 2.38, 2.76, 2.77, 2.76, 2.35, 1.42, 1.22], "limiting_hop_bows_by_Å": 1.1}}, "ground_state": {"method": "r²SCAN", "program": "dft", "energy_above_hull_meV_per_atom": 0, "magnetic_order": "none"}, "notes_on_the_results": {"notes": ["The supercell has 48 atoms and repeats every 8.8 Å, with the crystal's lattice held. The vacancy is made by removing In³⁺, against a uniform background charge, so no polaron goes with it. A real vacancy may take a lower charge than that. The lattice is r²SCAN's, and HSE06's own could give another barrier. The potential has no notion of charge, so its own energies may be those of another charge.", "As the potential relaxes it in this supercell, without DFT, the vacancy can rest in several forms. The lowest turned up only along one of the paths, and is on a single site. Another, which is 1.21 eV higher, is on a single site too, with the atoms round it relaxed differently. As DFT relaxed the form that turned up along a path, an atom moved 0.8 Å, so its energy may be another form's.", "The barrier isn't corrected for the strain between the defect and its periodic copies, which is often worth 0.1 eV. The potential's correction, from a cell of 288 atoms (16.8 Å), wasn't applied, since the potential is too far from HSE06 here. By a sum over point charges, the charge's interaction with its copies makes the barrier too high by about 2.0 eV divided by the static permittivity, which wasn't calculated.", "For comparison, r²SCAN by the DFT code puts the limiting saddle 1.93 eV above the same form of the vacancy, in the same supercell, where HSE06 has 1.90.", "On the vacancy as r²SCAN had relaxed it, HSE06 found forces of 0.48 eV/Å (rms), and took 1 step, which moved atoms by up to 0.06 Å. On the saddle as r²SCAN had relaxed it, HSE06 found forces of 0.51 eV/Å (rms), and took 1 step, which moved atoms by up to 0.06 Å.", "HSE06's barrier was sought only for the easiest path. In the semilocal functional, the easiest path takes 1.94 eV, and joining hops into one network in all three directions takes 3.40 eV, by a calculation that rests partly on structures which only the potential relaxed.", "The potential's own barrier has no value, since the vacancy's forms shift against each other by 2.46 eV between supercells of 48 and 288 atoms. Taken as they stand, its energies give 1.73 eV in this supercell.", "The search follows a limited number of forms and hops, and can miss a lower path. Of 4 candidate hops, 3 were followed to a saddle."]}, "run_times": {"this_property": ["HSE06 single point, 13 runs: from 8 s (12 atoms, 3×3×3 k-mesh) to 26 s (47 atoms, 1 k-point, charged cell) on 16 vCPUs (AMD EPYC), summing to 4.8 min.", "r²SCAN single point, 31 runs: from 5 s (12 atoms, 3×3×3 k-mesh) to 14 s (47 atoms, 1 k-point, charged cell) on 4 vCPUs (AMD EPYC), summing to 5.8 min.", "The learned potential PET-MAD, relaxations and nudged elastic bands for a vacancy's hops (47 atoms, at least 3 paths, minima and saddles relaxed again with 287 atoms): 18 min on 16 vCPUs (AMD EPYC).", "The learned potential PET-MAD, finite-difference Hessian to precondition DFT's steps, 4 runs (47 atoms): 21 to 29 s each on 4 vCPUs (Intel Xeon), summing to 98 s.", "Together these used 6.4 vCPU-hours."]}}